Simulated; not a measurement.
{"formula": "LuAg(SO4)2", "space_group": "P2_1/m", "property": "relaxed structure and formation energy", "method": {"name": "r²SCAN", "program": "dft", "known_error": "On oxides and halides in our tests, it missed measured formation enthalpies by 0.07 eV per atom and volumes by 1% on average. Its competing phases and elements may have used any of our builds. Put on one zero, their energies agreed within 0.13 meV per atom in nine of ten, but about one magnetic run in fifty ended in another state."}, "notes": ["A learned potential took the relaxation's first steps, and DFT finished it. No distortion of lower symmetry was looked for, except any that an order of spins or orbitals brings, so the crystal may be unstable against one.", "The hull is built from a list of measured and predicted phases of these elements, in the same method. Most of those were relaxed by a learned potential and then loosely by DFT, which in a few left the potential's cell as it was.", "In our tests the cohesive energies of 22 transition metals missed by 0.4 eV per atom on average, and a compound carries its elements' errors in proportion.", "A label such as S1 counts that element's sites, in the structure's order.", "Our list of phases has no other structure of this formula, so none was compared.", "r²SCAN puts Cu's and Ag's filled d levels too high, so such a compound's gap is typically 0.8 to 1.5 eV too narrow, and can close."], "structure": {"cell": {"a": 4.694, "b": 6.719, "c": 10.051, "beta": 96.07}, "sites": [["Ag", "2e", 0.1215, 0.25, 0.376], ["Lu", "2e", 0.1426, 0.25, 0.8341], ["S", "2e", 0.6334, 0.25, 0.0719], ["S", "2e", 0.6635, 0.25, 0.6167], ["O", "2e", 0.3167, 0.25, 0.0544], ["O", "2e", 0.3634, 0.25, 0.6491], ["O", "2e", 0.6664, 0.25, 0.472], ["O", "2e", 0.7246, 0.25, 0.9336], ["O", "4f", 0.1793, 0.5769, 0.3169], ["O", "4f", 0.2572, 0.5725, 0.8543]], "relaxed_in": "r²SCAN", "before_relaxation": {"source": "a guess, made by putting other elements into another crystal's structure, and relaxing or resizing it with learned potentials", "space_group": "P2_1/m", "cell": {"a": 4.754, "b": 6.672, "c": 10.115, "beta": 95.65}, "sites": [["Ag", "2e", 0.1191, 0.25, 0.377], ["Lu", "2e", 0.1443, 0.25, 0.833], ["S", "2e", 0.6372, 0.25, 0.0706], ["S", "2e", 0.6702, 0.25, 0.6178], ["O", "2e", 0.3252, 0.25, 0.0505], ["O", "2e", 0.3762, 0.25, 0.6534], ["O", "2e", 0.6667, 0.25, 0.4736], ["O", "2e", 0.7385, 0.25, 0.9357], ["O", "4f", 0.1709, 0.5763, 0.3175], ["O", "4f", 0.2596, 0.5717, 0.8544]]}}, "values": {"formation_energy_eV_per_atom": -1.914, "energy_above_hull_meV_per_atom": 0, "cohesive_energy_eV_per_atom": 4.9, "band_gap_eV": 3.65, "gap_is_direct": false, "least_direct_gap_eV": 4.18, "density_g_per_cm3": 5.0, "volume_Å3_per_atom": 13.13, "magnetic_order": "none", "dimensions_of_bonding": 3, "is_polar": false, "nearest_neighbours_Å": {"S–O": 1.46, "Lu–O": 2.22, "Ag–O": 2.3}, "neighbours": {"Ag": "5 O at 2.30 to 2.86 Å [2 more O at 3.01 Å]", "Lu": "8 O (7 at 2.22 to 2.34 and 1 at 2.81 Å)", "S1 and S2": "4 O at 1.46 to 1.50 Å", "O1 and O6": "1 S at 1.47 to 1.48 Å and 1 Lu at 2.24 to 2.28 Å", "O2": "1 S at 1.48 Å, 1 Lu at 2.22 Å and 1 Ag at 2.86 Å", "O3": "1 S at 1.46 Å and 2 Ag at 2.44 and 2.64 Å", "O4": "1 S at 1.50 Å and 2 Lu at 2.29 and 2.81 Å", "O5": "1 S at 1.50 Å, 1 Ag at 2.30 Å and 1 Lu at 2.34 Å"}, "shortest_distances_of_other_pairs_Å": {"Lu–S": 2.97}, "lowest_mixture_of_other_formulas": [{"formula": "Lu2(SO4)3", "space_group": "R-3c", "share_of_atoms": 0.708, "formation_energy_eV_per_atom": -2.295, "structure_is_from": "the Materials Project"}, {"formula": "Ag2SO4", "space_group": "Fddd", "share_of_atoms": 0.292, "formation_energy_eV_per_atom": -0.986, "structure_is_from": "the Materials Project"}], "energy_above_that_mixture_meV_per_atom": -1}, "notes_on_the_results": {"notes": ["Through its 5 O, Ag shares an edge with 1 S, and corners with 2 Ag (Ag–O–Ag 135°), 3 Lu and 3 S. Through its 8 O, Lu shares edges with 2 S, and corners with 3 Ag, 2 Lu and 4 S. Through its 4 O, S1 shares an edge with 1 Lu, and corners with 3 Lu. Through its 4 O, S2 shares edges with 1 Ag and 1 Lu, and corners with 3 Ag and 1 Lu.", "The formation energy is relative to fcc Ag, hcp Lu (ferromagnetic in r²SCAN, unlike the real metal; the moments lower that metal by about 25 meV per Lu atom), orthorhombic S₈ and O₂ molecules.", "The relaxed crystal is itself among the listed phases, one built by analogy with a form of NaTmS₂O₈.", "No moments survive from a start with parallel spins.", "The band gap is indirect, from the zone-boundary point k = (0.5, 0.5, −0.5) to Γ. The least direct gap lies at Γ. Here k is in the reciprocal axes of the conventional cell."]}, "run_times": {"relaxation_and_ground_state": ["The learned potential PET-MAD, first guess at the structure, which DFT may not use (24 atoms): 13 s on 4 vCPUs (Intel Xeon).", "r²SCAN single point (24 atoms, 30 k-points, spin-polarised): 22 s on 4 vCPUs (Intel Xeon).", "r²SCAN single point (24 atoms, 126 k-points): 11 s on 16 vCPUs (Intel Xeon).", "r²SCAN relaxation (24 atoms, 30 k-points, 6 steps): 8 s on 16 vCPUs (Intel Xeon).", "r²SCAN single point with band energies, 2 runs (24 atoms, 30 k-points): 8 s (bands at 21 k-points) and 11 s (bands at 88 k-points) on 16 vCPUs (Intel Xeon).", "r²SCAN single point with band energies, 2 runs (24 atoms, 30 k-points, bands at 10 k-points): 13 to 20 s each on 4 vCPUs (Intel Xeon).", "Together these used 15 vCPU-minutes."]}}